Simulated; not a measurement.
{"formula": "RaCaCl4", "space_group": "P2/c", "property": "relaxed structure and formation energy", "method": {"name": "r²SCAN+rVV10", "program": "dft", "known_error": "On compounds with a large volume per atom in our tests, it missed measured formation enthalpies by 0.06 eV per atom and volumes by 1.7% on average."}, "notes": ["A learned potential took the relaxation's first steps, and DFT finished it. No distortion of lower symmetry was looked for, except any that an order of spins or orbitals brings, so the crystal may be unstable against one.", "The values with spin–orbit coupling rest on a further run, with no atom moved. All the others leave it out.", "The hull is built from a list of measured and predicted phases of these elements, in the same method. Most of those were relaxed by a learned potential and then loosely by DFT, which in a few left the potential's cell as it was.", "A label such as Cl1 counts that element's sites, in the structure's order.", "The formation energy is relative to bcc Ra, fcc Ca and Cl₂ molecules.", "Our list of phases has no other structure of this formula, so none was compared.", "Nearly all the compounds of Ra from which the hull is built are copies of like elements' compounds, so a missing competing phase is likelier than usual.", "Radium has no stable isotope, so this crystal is radioactive.", "The gap of a halide in r²SCAN+rVV10 is typically 25 to 35% too narrow, by our tests."], "structure": {"cell": {"a": 7.082, "b": 7.329, "c": 7.316, "beta": 99.21}, "sites": [["Ra", "2e", 0, 0.2334, 0.25], ["Ca", "2f", 0.5, 0.6733, 0.25], ["Cl", "4g", 0.2636, 0.4457, 0.993], ["Cl", "4g", 0.2578, 0.0689, 0.6017]], "relaxed_in": "r²SCAN+rVV10", "before_relaxation": {"source": "a guess, made by putting other elements into another crystal's structure, with its cell estimated from like compounds, by learned potentials and a fit to DFT's volumes", "space_group": "P2/c", "cell": {"a": 7.115, "b": 7.374, "c": 7.316, "beta": 98.86}, "sites": [["Ra", "2e", 0, 0.2302, 0.25], ["Ca", "2f", 0.5, 0.6753, 0.25], ["Cl", "4g", 0.2659, 0.4488, 0.9927], ["Cl", "4g", 0.2674, 0.061, 0.591]]}}, "values": {"formation_energy_eV_per_atom": -2.857, "energy_above_hull_meV_per_atom": 33, "cohesive_energy_eV_per_atom": 4.38, "band_gap_eV": 5.8, "gap_is_direct": true, "least_direct_gap_eV": 5.8, "density_g_per_cm3": 3.61, "volume_Å3_per_atom": 31.24, "magnetic_order": "none", "formation_energy_with_spin_orbit_eV_per_atom": -2.855, "band_gap_with_spin_orbit_eV": 5.77, "least_direct_gap_with_spin_orbit_eV": 5.77, "dimensions_of_bonding": 3, "is_polar": false, "nearest_neighbours_Å": {"Ca–Cl": 2.66, "Ra–Cl": 3.15}, "neighbours": {"Ra": "8 Cl at 3.15 to 3.33 Å", "Ca": "6 Cl (2 at 2.66, 2 at 2.77 and 2 at 2.85 Å)", "Cl1": "2 Ca at 2.77 and 2.85 Å (105° apart) and 2 Ra at 3.25 and 3.33 Å", "Cl2": "1 Ca at 2.66 Å and 2 Ra at 3.15 and 3.17 Å"}, "lowest_mixture_of_other_formulas": [{"formula": "RaCl2", "space_group": "Pnma", "share_of_atoms": 0.5, "formation_energy_eV_per_atom": -2.971, "structure_is_by_analogy": true}, {"formula": "CaCl2", "space_group": "Pbca", "share_of_atoms": 0.5, "formation_energy_eV_per_atom": -2.808, "structure_is_by_analogy": true}], "energy_above_that_mixture_meV_per_atom": 33}, "notes_on_the_results": {"notes": ["Through its 8 Cl, Ra shares edges with 4 Ra and 4 Ca, and corners with 4 Ca. Through its 6 Cl, Ca shares edges with 4 Ra and 2 Ca, and corners with 4 Ra.", "The CaCl₂ in the mixture lies 10 meV per atom below a measured form, which is in space group Pnnm (COD 1011280).", "The relaxed crystal is itself among the listed phases, one built by analogy with a form of BaCaCl₄.", "No moments survive from a start with parallel spins.", "The band gap is direct, at Γ."]}, "run_times": {"relaxation_and_ground_state": ["The learned potential PET-MAD, first guess at the structure, which DFT may not use (12 atoms): 11 s on 4 vCPUs (Intel Xeon).", "r²SCAN+rVV10 single point, 2 runs (12 atoms): 38 s (3×3×3 k-mesh) and 82 s (24 k-points, spin-polarised) on 4 vCPUs (Intel Xeon).", "r²SCAN+rVV10 single point (12 atoms, 120 k-points): 23 s on 16 vCPUs (Intel Xeon).", "r²SCAN+rVV10 relaxation (12 atoms, 24 k-points, 6 steps): 51 s on 16 vCPUs (Intel Xeon).", "r²SCAN+rVV10 single point with band energies (12 atoms, 36 k-points, bands at 72 k-points): 26 s on 16 vCPUs (Intel Xeon).", "r²SCAN+rVV10 single point with band energies (12 atoms, 36 k-points, bands at 5 k-points): 60 s on 4 vCPUs (Intel Xeon).", "r²SCAN+rVV10+SOC single point with band energies (12 atoms, 3×3×3 k-mesh, bands at 11 k-points): 52 s on 16 vCPUs (Intel Xeon).", "Together these used 53 vCPU-minutes."]}}